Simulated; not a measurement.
{"formula": "K3Er2YS6", "space_group": "C2/m", "property": "refractive index and optical absorption", "method": {"name": "r²SCAN+rVV10 by independent particles, moved to HSE06's gap, without excitons, local fields, phonons or spin–orbit coupling", "program": "our DFT code", "known_error": "We have no test with 4f electrons held in the core, and in our tests on 54 other crystals with direct gaps over 1.2 eV, it missed the refractive index measured below the gap by 3% on average."}, "notes": ["The 4f electrons of Er are held in the core, so every transition from or to them is missing, and the real crystal can absorb light below these onsets.", "The onsets share the error of HSE06's gap. In our tests on six semiconductors with 4f electrons in the core, HSE06's gap was narrower than the measured one, mostly an edge of absorption, by 0.35 eV on average and by up to 0.6.", "Coordinates of k are in the reciprocal axes of the conventional cell.", "The remaining notes are on the crystal's structure and ground state.", "Er is calculated as trivalent, with its 4f electrons held in the core, so their moment and levels are left out. Its PAW file is pslibrary's, regenerated with an added f projector that was set by agreement with VASP.", "The gap in r²SCAN+rVV10 is usually too narrow, but the 4f levels that are left out, above all Pr's and Tb's, can really lie inside a wide gap, and make the real one narrower still."], "values": {"refractive_index_at_long_wavelengths": 2.15, "electronic_permittivity": 4.61, "refractive_index_at_589_nm": 2.24, "refractive_index_at_589_nm_by_polarisation": {"perpendicular to the ab plane": 2.16, "along a": 2.28, "along b": 2.28}, "birefringence_at_long_wavelengths": 0.096, "birefringence_at_589_nm": 0.12, "abbe_number": 16, "onset_of_direct_absorption_at_1_per_μm_eV": 4.02, "onset_above_band_gap_eV": 0.76, "onset_of_direct_absorption_at_10_per_μm_eV": 4.09, "direct_absorption_at_589_nm_per_μm": 0, "efficiency_of_an_ideal_solar_cell_0.5_μm_thick_by_direct_absorption_percent": 0.0}, "structure": {"cell": {"a": 6.916, "b": 11.981, "c": 7.62, "beta": 107.62}, "sites": [["K", "2a", 0, 0, 0], ["K", "4g", 0, 0.3338, 0], ["Er", "4h", 0, 0.1667, 0.5], ["Y", "2d", 0, 0.5, 0.5], ["S", "4i", 0.2316, 0, 0.7029], ["S", "8j", 0.2357, 0.332, 0.7031]], "relaxed_in": "r²SCAN+rVV10", "starting_structure": "a calculated one from the Alexandria database"}, "ground_state": {"method": "r²SCAN+rVV10", "program": "our DFT code", "energy_above_hull_meV_per_atom": 0, "magnetic_order_without_4f_moments": "none"}, "notes_on_the_results": {"notes": ["Every transition is moved up by 0.63 eV, which makes the least direct gap 3.71 eV, as in HSE06. The band gap in HSE06 is 3.27 eV, and without phonons nothing is absorbed between the two.", "The transition across r²SCAN+rVV10's least direct gap, at a point near k = (0, 0.89, 0), is forbidden or nearly so: its Kane energy 2|p|²/m is under 0.01 eV. The first transition at that point whose mean Kane energy is 1 eV or more lies 0.41 eV higher.", "Direct absorption that is under 1 per μm, but can still matter in a thick piece, begins at the least direct gap of 3.71 eV.", "The polarisations' onsets lie close together: their spread, from where one reaches 1 per μm to where all do, is 0.03 eV.", "Up to 11 eV, the mean ε₂, smoothed by 0.1 eV, has peaks of 7.5 at 4.7 eV, 7.7 at 7.3 eV and 7.2 at 8.4 eV."]}, "run_times": {"this_property": ["Our DFT code, HSE06 single point with band energies (12 atoms, 36 k-points, bands at 4 k-points): 61 s on 16 vCPUs (AMD EPYC).", "Our DFT code, r²SCAN+rVV10 single point with independent-particle optics (12 atoms, 4×4×4 k-mesh, 119 bands, k·p interpolation between the k-points): 1.8 min on 4 vCPUs (Intel Xeon).", "Our DFT code, r²SCAN+rVV10 single point with independent-particle optics (12 atoms, 4×4×4 k-mesh, 1 k-point for the optics, 40 empty bands): 42 s on 4 vCPUs (Intel Xeon).", "Together these used 26 vCPU-minutes."]}}